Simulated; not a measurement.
{"formula": "CsB3O5", "space_group": "P2_12_12_1", "property": "band gap", "method": {"name": "HSE06, without phonons or spin–orbit coupling, but for the values that name the coupling", "program": "dft"}, "notes": ["Coordinates of k are in the reciprocal axes of the conventional cell."], "values": {"band_gap_eV": 7.21, "gap_type": "indirect", "valence_top_at": "zone-boundary point k = (0, 0.5, 0)", "conduction_bottom_at": "Γ", "least_direct_gap_eV": 7.25, "least_direct_gap_at": "Γ", "band_gap_with_spin_orbit_eV": 7.21}, "measured": ["Measured: optical gap 7.42 eV (absorption edge)."], "structure": {"cell": {"a": 6.047, "b": 8.48, "c": 9.599}, "sites": [["Cs", "4a", 0.0072, 0.2359, 0.1326], ["B", "4a", 0.0306, 0.9255, 0.8038], ["B", "4a", 0.071, 0.1472, 0.6445], ["B", "4a", 0.2364, 0.6275, 0.033], ["O", "4a", 0.0447, 0.7697, 0.7745], ["O", "4a", 0.0891, 0.5619, 0.944], ["O", "4a", 0.1277, 0.4804, 0.6026], ["O", "4a", 0.1682, 0.03, 0.7387], ["O", "4a", 0.2502, 0.2159, 0.5608]], "relaxed_in": "r²SCAN", "starting_structure": "a measured one from the Crystallography Open Database"}, "ground_state": {"method": "r²SCAN", "program": "dft", "energy_above_hull_meV_per_atom": 0, "band_gap_eV": 6.13, "magnetic_order": "none"}, "notes_on_the_results": {"notes": ["Spin–orbit coupling doesn't change the gap in r²SCAN on this structure, and so is taken not to change HSE06's."], "on_the_method": {"known_error": "In our tests on 19 crystals other than halides to which it gave over 6 eV, HSE06 missed the measured gap, mostly an edge of absorption, by 0.65 eV on average, and was usually too narrow."}}, "run_times": {"this_property": ["HSE06 single point with band energies (36 atoms, 12 k-points, bands at 7 k-points): 66 s on 16 vCPUs (AMD EPYC).", "r²SCAN+SOC single point with band energies (36 atoms, 24 k-points, with a search for the band edges over many further k-points): 3.4 min on 16 vCPUs (AMD EPYC).", "Together these used 72 vCPU-minutes.", "Of these, the runs added for a study of the band edges with spin–orbit coupling (methods run: r²SCAN+SOC) used 54 vCPU-minutes.", "A calculation may also rest on runs that weren't added for it."]}}